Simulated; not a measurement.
{"formula": "Gd3Ga5O12", "space_group": "Ia-3d", "property": "relaxed structure and ground state", "method": {"name": "optB88-vdW", "program": "VASP 6.6.1", "in_general": "The crystal is relaxed with density functional theory in VASP, a plane-wave PAW code, using optB88-vdW, a nonlocal van der Waals functional, with spin. DFT starts from a learned potential's guess (PET-MAD or PET-OMat) where that lies near the starting structure, and from the starting structure too where the guess goes far. A few collinear magnetic orders are tried wherever a moment survives, and the relaxation keeps the starting symmetry unless such an order lowers it. All this is at 0 K, for perfectly ordered crystals, without zero-point energy, spin–orbit coupling or a Hubbard U. VASP gives the energies, forces and stresses, and our own optimiser moves the atoms and the cell, with the stress corrected for the finite cutoff."}, "structure": {"cell": {"a": 12.471}, "sites": [["Gd", "24c", 0.125, 0, 0.25], ["Ga", "16a", 0, 0, 0], ["Ga", "24d", 0.375, 0, 0.25], ["O", "96h", 0.0281, 0.055, 0.6496]], "relaxed_in": "optB88-vdW", "starting_structure": "a measured one from the Crystallography Open Database", "before_relaxation": {"space_group": "Ia-3d", "cell": {"a": 12.383}, "sites": [["Gd", "24c", 0.125, 0, 0.25], ["Ga", "16a", 0, 0, 0], ["Ga", "24d", 0.375, 0, 0.25], ["O", "96h", 0.0289, 0.0542, 0.6494]]}}, "values": {"volume_Å3_per_atom": 12.12, "density_g_per_cm3": 6.93, "formation_energy_eV_per_atom": -2.736, "band_gap_eV": 3.22, "least_direct_gap_eV": 3.22, "magnetic_order": "antiferromagnetic", "net_spin_moment_μB_per_formula_unit": 0.0, "largest_atomic_spin_moment_μB": 6.83}, "measured": ["Measured at an unlisted temperature: a = 12.383 Å (Sawada, Journal of Solid State Chemistry, 1997; COD 9013458). The relaxed volume is 2.1% larger. In the measured cell, the relaxed fractional coordinates put every atom within 0.02 Å of its measured place."], "notes_on_the_results": {"notes": ["Relaxed Gd₃Ga₅O₁₂: space group Ia-3d, 80 atoms in the primitive cell, 12.12 Å³ per atom, 6.93 g/cm³", "Neighbours: Gd has 8 O (4 at 2.38 and 4 at 2.48 Å). Ga1 has 6 O at 2.02 Å [GaO₆ octahedron, angles 85 to 95°]. Ga2 has 4 O at 1.87 Å [GaO₄ tetrahedron, angles 99 to 115°]. O has 2 Ga at 1.87 and 2.02 Å (127° apart) and 2 Gd at 2.38 and 2.48 Å. The shortest Gd–Ga distance is 3.12 Å, Ga–Ga 3.49 Å and Gd–Gd 3.82 Å.", "Formation energy: −2.736 eV per atom, from hcp Gd (space group P6_3/mmc, antiferromagnetic in optB88-vdW, unlike the real metal), α-Ga (space group Cmce) and O₂ molecules.", "Magnetism: antiferromagnetic, with no net moment. Spins are opposed in half of the Gd–Gd pairs at 3.82 Å. The spins form alternating (111) layers, 1.8 Å apart. The moments within atomic spheres, whose radii are about 0.4 of each atom's shortest bond and so grow with it, are Gd ±6.83 μB. A doubled cell would be over our limit of 80 atoms, so spins that are one cell apart were parallel in every start.", "This is the lowest state found from four collinear starts. On the structure relaxed from parallel spins, rougher runs with fewer k-points give the states these energies in meV per Gd, by the share of Gd–Gd pairs that are opposed: this order (half at 3.82 Å, half at 5.83 Å and none at 6.24 Å), −0.7; half at 3.82 Å, half at 5.83 Å and all at 6.24 Å, −0.7; none at 3.82 Å, all at 5.83 Å and all at 6.24 Å, −0.1; parallel, 0. With the full k-points, and relaxed only where that promised a gain, this state lies 0.7 meV per Gd below parallel spins. This order promised next to none, so its structure is the one to which the parallel start relaxed.", "Band gap (optB88-vdW): 3.22 eV, direct, at Γ."]}, "run_times": {"this_calculation": ["The learned potential PET-OMat, first guess at the structure, which DFT may not use (80 atoms): 6 s on 4 vCPUs (AMD EPYC).", "VASP, optB88-vdW single point, 7 runs (80 atoms, spin-polarised): from 11 min (2×2×2 k-mesh, light settings) to 36 min (3×3×3 k-mesh) on 32 vCPUs, summing to 2.2 h.", "The learned potential PET-OMat, finite-difference Hessian to precondition DFT's relaxation (80 atoms): 6 s on 4 vCPUs (AMD EPYC).", "VASP, optB88-vdW relaxation (80 atoms, 2×2×2 k-mesh, spin-polarised, 3 steps): 54 min on 32 vCPUs (Intel Xeon).", "VASP, optB88-vdW single point with band energies (80 atoms, 3×3×3 k-mesh, bands at 16 k-points, spin-polarised): 80 min on 32 vCPUs (AMD EPYC).", "Together these used 141 vCPU-hours."]}}